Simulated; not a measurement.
{"material": "amorphous Si₃₃Ge₁₇S₅₀", "nominal_atomic_percent": {"Ge": 17.0, "S": 50.0, "Si": 33.0}, "how_its_cells_were_made": "A learned potential (a NEP) cooled 6 melts of about 100 atoms (starting temperature 1200 K) at 0.7 K/ps, under 0.3 GPa, and another, PET-MAD, annealed them. VASP, in r²SCAN+rVV10 without spin, then relaxed each glass's atoms and volume at 0 K. The melts were cooled under a load, which was chosen to bring six trial glasses near their measured densities. So fast a quench leaves more disorder than a real glass has, and the composition may really crystallise or unmix.", "cell": "Number 4 of 6. One cell's values scatter about the glass's.", "atoms_in_the_cell": {"Ge": 17, "S": 50, "Si": 33}, "structure": {"method": "A learned potential's quench, last relaxed in r²SCAN+rVV10 by our DFT code.", "cubic_cell_side_angstrom": 13.729, "positions_angstrom": {"Ge": [[12.78, 7.4, 4.06], [0.66, 2.0, 2.04], [7.41, 1.97, 5.31], [5.44, 0.46, 9.24], [4.6, 3.58, 7.37], [7.87, 8.36, 2.04], [12.79, 6.22, 7.55], [1.49, 8.15, 4.46], [7.96, 13.33, 4.66], [11.38, 8.21, 8.24], [13.25, 10.19, 1.54], [10.09, 11.89, 1.75], [3.39, 1.73, 8.54], [13.67, 12.38, 2.65], [7.11, 3.49, 7.23], [7.87, 12.61, 0.99], [9.84, 9.68, 2.78]], "S": [[1.09, 7.16, 6.94], [3.04, 2.7, 10.63], [4.36, 8.8, 6.48], [3.43, 10.55, 13.18], [8.46, 10.2, 8.93], [3.26, 13.4, 3.96], [4.42, 7.83, 1.62], [11.35, 8.29, 5.76], [5.96, 8.2, 12.02], [0.89, 13.64, 0.8], [11.88, 5.26, 0.05], [2.67, 4.82, 2.13], [4.56, 4.92, 13.22], [8.11, 3.09, 9.19], [6.85, 11.95, 6.35], [3.58, 5.51, 7.9], [0.47, 5.71, 10.89], [11.15, 4.74, 10.34], [4.68, 13.31, 11.2], [11.52, 13.08, 3.21], [6.11, 4.05, 2.42], [11.48, 0.42, 13.1], [13.01, 10.89, 13.1], [0.68, 13.68, 10.95], [9.24, 13.66, 8.47], [3.95, 1.68, 0.91], [3.36, 11.79, 7.63], [9.75, 11.42, 11.92], [1.85, 7.34, 13.4], [13.1, 9.72, 8.73], [10.3, 11.42, 6.3], [10.22, 2.48, 2.63], [0.42, 0.56, 5.82], [3.33, 8.79, 9.87], [3.91, 3.31, 5.22], [5.87, 6.18, 5.36], [13.71, 2.7, 8.92], [1.68, 9.81, 2.22], [8.32, 1.11, 11.69], [13.71, 3.83, 4.94], [8.97, 6.12, 3.72], [10.89, 1.82, 6.25], [8.85, 5.48, 6.93], [5.62, 10.93, 2.85], [11.67, 7.93, 11.98], [0.19, 2.72, 12.58], [6.44, 7.08, 8.82], [0.72, 10.19, 5.39], [7.91, 8.87, 5.8], [8.86, 7.22, 0.22]], "Si": [[8.13, 12.82, 12.35], [12.28, 5.4, 5.34], [4.34, 3.76, 1.27], [2.87, 8.93, 0.68], [11.21, 12.02, 13.37], [12.67, 1.95, 5.1], [3.35, 6.21, 0.68], [3.05, 9.68, 7.94], [0.83, 9.28, 7.31], [5.02, 6.9, 7.22], [7.74, 1.02, 9.62], [10.95, 7.22, 0.18], [13.56, 0.62, 12.77], [13.07, 4.69, 9.38], [8.65, 11.81, 7.59], [7.9, 6.8, 5.42], [6.45, 10.65, 9.49], [9.61, 2.68, 4.71], [4.65, 0.87, 2.79], [11.73, 8.39, 2.11], [5.55, 2.69, 4.0], [6.2, 11.84, 11.46], [5.41, 12.14, 8.04], [9.82, 9.65, 5.16], [5.46, 8.62, 9.99], [12.25, 5.9, 11.77], [1.04, 2.08, 10.71], [6.34, 12.97, 2.81], [1.26, 0.4, 3.85], [5.54, 10.14, 12.93], [12.1, 1.49, 2.91], [10.0, 4.89, 5.15], [6.87, 10.38, 1.13]]}}, "density": {"method": "The volume that VASP's r²SCAN+rVV10 gave after the learned potential's quench.", "known_error": "It was about 4% under the measured density in 32 chalcogenide glasses and films.", "g_per_cm3": 2.42}, "thermal_conductivity": {"method": "Calculated by the harmonic theory of Allen and Feldman, in r²SCAN+rVV10 without spin, by our plane-wave PAW DFT code. That relaxed the cell's atoms again at its volume, to 0.003 eV/Å, and found its force constants by perturbation theory, at 300 eV and Γ. They were interpolated to 4×4×4 wavevectors, with the long-ranged forces of the Born charges. A mode's diffusivity sums its couplings to the others by the heat flux, and we gave that sum's delta function a Gaussian's standard deviation of 0.74 meV, which is four spacings of the lower half of the modes. The modes have Bose–Einstein statistics, and the structure is frozen at every temperature. Anharmonicity, the long free paths of sound waves, any electrons' heat and a film's interfaces are left out.", "known_error": "It usually reads low, and it failed its check on changes. For about 35 chalcogenide glasses and films at room temperature, it gave a median of about 0.75 of the measured value, and 0.6 to 1.15 for eight in ten. Most bulk selenides read about 0.7, as did Ge₂Sb₂Te₅, the best-measured film, while one laboratory's films and two Te-rich glasses mostly read high. It followed the changes among bulk Ge–Ga–Se glasses, but among like tellurides it did worse than assuming none. Other temperatures are unchecked, and many such glasses soften or crystallise below 600 K.", "at_300_k_w_per_m_k": 0.251, "along_x_y_and_z_at_300_k_w_per_m_k": [0.231, 0.275, 0.247], "by_temperature_w_per_m_k": {"100 K": 0.19, "150 K": 0.218, "200 K": 0.235, "250 K": 0.245, "300 K": 0.251, "400 K": 0.258, "500 K": 0.262, "600 K": 0.264}}, "dielectric_response": {"method": "Perturbation theory in r²SCAN+rVV10 by our DFT code, on one shifted k-point, with the ions' part from the harmonic modes at Γ. One soft mode can dominate that part in a cell.", "known_error": "These weren't checked against measurements, and defect levels in a quenched cell's gap can inflate them. In 99 chalcogenide cells the electronic constant was a median 6% above that of a method in VASP, and the static one 9%.", "electronic_dielectric_constant": 5.93, "static_dielectric_constant": 8.07, "mean_born_charges_e": {"Ge": 0.81, "S": -1.49, "Si": 1.84}}, "run_times": ["r²SCAN+rVV10 relaxation, perturbation theory with a field and Allen–Feldman sums in our DFT code (100 atoms): 508 s on 16 vCPUs (AMD EPYC)."]}